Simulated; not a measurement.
{"formula": "Ca3Bi2O7", "space_group": "Cmc2_1", "property": "Bader charges", "method": {"name": "r²SCAN, with Bader's analysis of the density", "program": "our DFT code", "known_error": "In our tests on over 100 crystals, our DFT code's and VASP's mean charges of an element differed by 0.01 e in the median, and by about 0.3 e at most, in perchlorates, where our DFT code's match a calculation with all the electrons."}, "notes": ["Sites are numbered by element in the order of the structure's list, and are given only where an element's atoms differ by 0.05 e or more.", "A Bader charge is not an oxidation state: in a salt it's usually smaller, and in an alloy it also counts how the atoms share the space.", "Our own script averages the atoms' charges, and gives any maximum of the density on a bond between two like atoms of a non-metal or metalloid to those atoms.", "Electrons between the atoms, as in an electride, count as an atom's unless the density has a maximum there.", "The values leave out spin–orbit coupling."], "caution": "The crystal's structure or ground state is in some doubt; see the notes after the results.", "values": {"mean_charges_e": {"Ca": 1.59, "Bi": 2.17, "O": -1.3}, "charges_of_unlike_sites_e": {"O1": -1.27, "O2": -1.28, "O3": -1.29, "O4": -1.36}, "mean_basin_volumes_Å3": {"Ca": 12.5, "Bi": 15.1, "O": 15.6}}, "structure": {"cell": {"a": 20.144, "b": 5.811, "c": 6.051}, "sites": [["Ca", "4a", 0, 0.2299, 0], ["Ca", "8b", 0.1958, 0.2394, 0.1231], ["Bi", "8b", 0.1039, 0.2548, 0.5566], ["O", "4a", 0, 0.3892, 0.6286], ["O", "8b", 0.0772, 0.0591, 0.2464], ["O", "8b", 0.135, 0.444, 0.8538], ["O", "8b", 0.2047, 0.1306, 0.4993]], "relaxed_in": "r²SCAN", "starting_structure": "a calculated one from the Materials Project"}, "ground_state": {"method": "r²SCAN", "program": "our DFT code", "energy_above_hull_meV_per_atom": 64, "magnetic_order": "none"}, "notes_on_the_results": {"notes": ["The remaining notes are on the crystal's structure and ground state.", "By the formula's charges, its Bi has a partly filled s shell, so in the real crystal those ions may split into two valences and open a gap. In our tests BaBiO₃, SrBiO₃ and BiO₂ were metals with one Bi site, but had gaps in lower forms with two."]}, "run_times": {"this_property": ["Our DFT code, r²SCAN single point with Bader charges (24 atoms, 280 k-points): 25 s on 16 vCPUs (AMD EPYC)."]}}